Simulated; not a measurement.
{"material": "amorphous As₄₆Se₅₄", "nominal_atomic_percent": {"As": 46.0, "Se": 54.0}, "how_its_cells_were_made": "A learned potential (a NEP) cooled 6 melts of about 100 atoms (starting temperature 1200 K) at 0.7 K/ps, under 0.3 GPa, and another, PET-MAD, annealed them. VASP, in r²SCAN+rVV10 without spin, then relaxed each glass's atoms and volume at 0 K. The melts were cooled under a load, which was chosen to bring six trial glasses near their measured densities. So fast a quench leaves more disorder than a real glass has, and the composition may really crystallise or unmix.", "cell": "Number 6 of 6. One cell's values scatter about the glass's.", "atoms_in_the_cell": {"As": 46, "Se": 54}, "structure": {"method": "A learned potential's quench, last relaxed in r²SCAN+rVV10 by our DFT code.", "cubic_cell_side_angstrom": 14.269, "positions_angstrom": {"As": [[8.14, 9.41, 12.57], [2.6, 1.43, 3.2], [8.9, 5.09, 14.13], [13.69, 8.73, 9.55], [11.32, 4.99, 11.36], [13.43, 7.42, 2.86], [11.7, 14.05, 9.37], [5.08, 0.49, 9.94], [2.67, 8.28, 11.44], [9.09, 3.37, 8.08], [7.38, 11.72, 11.93], [13.32, 4.66, 4.82], [8.09, 6.75, 2.91], [2.69, 13.83, 13.49], [10.4, 2.67, 10.93], [0.72, 2.28, 0.75], [4.8, 0.58, 2.3], [6.68, 2.99, 0.81], [4.4, 8.63, 9.68], [4.2, 5.95, 7.16], [0.07, 13.67, 2.86], [10.19, 9.49, 5.14], [2.08, 2.33, 11.01], [2.85, 5.8, 11.18], [13.9, 11.3, 7.53], [11.24, 10.58, 11.48], [9.82, 13.93, 13.24], [9.36, 9.38, 10.37], [4.82, 1.83, 7.85], [4.37, 10.78, 13.55], [5.8, 12.67, 7.37], [3.99, 4.38, 2.86], [12.25, 10.94, 2.55], [7.71, 12.47, 5.75], [8.06, 1.11, 8.06], [10.42, 2.48, 4.67], [4.7, 7.93, 2.17], [0.71, 8.52, 0.0], [9.43, 13.84, 2.41], [2.38, 1.36, 7.83], [2.08, 11.49, 12.88], [13.2, 5.1, 8.11], [0.51, 5.66, 13.5], [5.45, 10.03, 4.8], [7.49, 6.67, 8.91], [4.95, 6.29, 4.09]], "Se": [[0.39, 0.34, 13.54], [13.46, 9.52, 4.09], [3.66, 9.84, 3.18], [7.51, 0.6, 10.36], [12.96, 6.62, 6.27], [12.78, 3.17, 6.66], [9.89, 10.41, 2.96], [6.11, 7.46, 7.12], [8.49, 3.5, 5.74], [8.23, 10.22, 6.42], [10.69, 1.94, 13.21], [12.42, 12.84, 4.11], [1.41, 7.28, 2.01], [9.67, 7.0, 1.12], [13.35, 3.89, 0.0], [5.03, 0.24, 6.03], [11.13, 5.91, 9.13], [1.91, 0.16, 9.91], [3.9, 8.4, 13.52], [9.23, 6.05, 11.94], [9.23, 1.97, 2.62], [10.14, 0.02, 7.52], [0.44, 5.47, 11.07], [5.08, 11.25, 11.28], [5.95, 7.12, 10.76], [2.67, 7.14, 8.64], [2.96, 3.28, 4.75], [12.68, 8.63, 11.74], [11.34, 4.37, 3.49], [13.35, 13.64, 7.67], [2.78, 4.91, 13.59], [0.94, 10.85, 0.63], [6.15, 3.3, 3.15], [9.52, 7.22, 4.83], [6.46, 5.27, 14.22], [10.09, 10.41, 13.6], [7.91, 13.83, 0.51], [4.59, 1.91, 0.3], [6.97, 8.8, 2.31], [8.37, 11.51, 9.75], [6.31, 12.06, 3.85], [0.79, 10.75, 9.58], [3.12, 7.1, 5.36], [3.26, 13.14, 1.47], [13.51, 1.66, 2.57], [1.69, 14.03, 4.65], [7.04, 4.3, 8.93], [4.51, 2.53, 11.12], [1.69, 3.41, 8.86], [11.29, 13.58, 0.86], [12.0, 9.99, 8.27], [4.25, 10.99, 6.72], [12.65, 8.19, 0.71], [12.51, 1.99, 9.93]]}}, "density": {"method": "The volume that VASP's r²SCAN+rVV10 gave after the learned potential's quench.", "known_error": "It was about 4% under the measured density in 32 chalcogenide glasses and films.", "g_per_cm3": 4.41}, "thermal_conductivity": {"method": "Calculated by the harmonic theory of Allen and Feldman, in r²SCAN+rVV10 without spin, by our plane-wave PAW DFT code. That relaxed the cell's atoms again at its volume, to 0.003 eV/Å, and found its force constants by perturbation theory, at 300 eV and Γ. They were interpolated to 4×4×4 wavevectors, with the long-ranged forces of the Born charges. A mode's diffusivity sums its couplings to the others by the heat flux, and we gave that sum's delta function a Gaussian's standard deviation of 0.38 meV, which is four spacings of the lower half of the modes. The modes have Bose–Einstein statistics, and the structure is frozen at every temperature. Anharmonicity, the long free paths of sound waves, any electrons' heat and a film's interfaces are left out.", "known_error": "It usually reads low, and it failed its check on changes. For about 35 chalcogenide glasses and films at room temperature, it gave a median of about 0.75 of the measured value, and 0.6 to 1.15 for eight in ten. Most bulk selenides read about 0.7, as did Ge₂Sb₂Te₅, the best-measured film, while one laboratory's films and two Te-rich glasses mostly read high. It followed the changes among bulk Ge–Ga–Se glasses, but among like tellurides it did worse than assuming none. Other temperatures are unchecked, and many such glasses soften or crystallise below 600 K.", "at_300_k_w_per_m_k": 0.144, "along_x_y_and_z_at_300_k_w_per_m_k": [0.133, 0.157, 0.143], "by_temperature_w_per_m_k": {"100 K": 0.127, "150 K": 0.136, "200 K": 0.141, "250 K": 0.143, "300 K": 0.144, "400 K": 0.146, "500 K": 0.147, "600 K": 0.147}}, "dielectric_response": {"method": "Perturbation theory in r²SCAN+rVV10 by our DFT code, on one shifted k-point, with the ions' part from the harmonic modes at Γ. One soft mode can dominate that part in a cell.", "known_error": "These weren't checked against measurements, and defect levels in a quenched cell's gap can inflate them. In 99 chalcogenide cells the electronic constant was a median 6% above that of a method in VASP, and the static one 9%. In this cell, the program warned that the k-points may be too few for this response.", "electronic_dielectric_constant": 8.36, "static_dielectric_constant": 11.7, "mean_born_charges_e": {"As": 1.41, "Se": -1.2}}, "run_times": ["r²SCAN+rVV10 relaxation, perturbation theory with a field and Allen–Feldman sums in our DFT code (100 atoms): 1,131 s on 16 vCPUs (AMD EPYC)."]}